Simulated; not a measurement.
{"formula": "GdCBr", "space_group": "C2/m", "property": "relaxed structure and formation energy", "method": {"name": "r²SCAN+rVV10", "program": "dft", "known_error": "On layered crystals in our tests, it missed measured formation enthalpies by 0.08 eV per atom and volumes by 1.9% on average. Its competing phases and elements may have used any of our builds. Put on one zero, their energies agreed within 0.13 meV per atom in nine of ten, but about one magnetic run in fifty ended in another state."}, "notes": ["The hull is built from a list of measured and predicted phases of these elements, in the same method. Most of those were relaxed by a learned potential and then loosely by DFT, which in a few left the potential's cell as it was.", "The states at the Fermi level are averaged over about 0.1 eV.", "Our list of phases has no other structure of this formula, so none was compared.", "Without a U, r²SCAN+rVV10 can turn an insulating oxide or halide with moments into a metal."], "caution": "Some of these results are doubtful; see the notes after them.", "structure": {"cell": {"a": 7.033, "b": 3.83, "c": 9.888, "beta": 94.62}, "sites": [["Gd", "4i", 0.144, 0, 0.1496], ["C", "4i", 0.4257, 0, 0.0373], ["Br", "4i", 0.1761, 0, 0.6598]], "relaxed_in": "r²SCAN+rVV10", "before_relaxation": {"source": "a calculated one from the Materials Project", "space_group": "C2/m", "cell": {"a": 7.067, "b": 3.849, "c": 10.177, "beta": 94.66}, "sites": [["Gd", "4i", 0.1441, 0, 0.1453], ["C", "4i", 0.4258, 0, 0.0361], ["Br", "4i", 0.1773, 0, 0.6689]]}}, "values": {"formation_energy_eV_per_atom": -1.269, "energy_above_hull_meV_per_atom": 0, "cohesive_energy_eV_per_atom": 5.76, "band_gap_eV": 0.0, "states_at_fermi_level_per_eV_per_atom": 0.28, "unenhanced_sommerfeld_coefficient_mJ_per_K2_per_mol_of_atoms": 0.66, "density_g_per_cm3": 6.23, "volume_Å3_per_atom": 22.13, "magnetic_order": "antiferromagnetic", "kind_of_order_is_decided_in_this_method": true, "net_moment_μB_per_formula_unit": 0.0, "dimensions_of_bonding": 2, "is_polar": false, "nearest_neighbours_Å": {"C–C": 1.33, "Gd–C": 2.35, "Gd–Br": 2.9}, "neighbours": {"Gd": "5 C (1 at 2.35, 2 at 2.64 and 2 at 2.68 Å) and 3 Br (2 at 2.90 and 1 at 3.05 Å)", "C": "1 C at 1.33 Å and 5 Gd (1 at 2.35, 2 at 2.64 and 2 at 2.68 Å)", "Br": "3 Gd (2 at 2.90 and 1 at 3.05 Å)"}, "shortest_distances_of_other_pairs_Å": {"Gd–Gd": 3.45}, "lowest_mixture_of_other_formulas": [{"formula": "Gd4C2Br5", "space_group": "C2/m", "share_of_atoms": 0.458, "formation_energy_eV_per_atom": -1.585, "structure_is_by_analogy": true}, {"formula": "Gd4C4Br3", "space_group": "P-1", "share_of_atoms": 0.458, "formation_energy_eV_per_atom": -1.134, "structure_is_by_analogy": true}, {"formula": "C", "share_of_atoms": 0.083}], "energy_above_that_mixture_meV_per_atom": -22}, "notes_on_the_results": {"notes": ["DFT reaches this structure both by itself and after a learned potential has taken the relaxation's first steps. No distortion of lower symmetry was looked for, except any that an order of spins or orbitals brings, so the crystal may be unstable against one.", "Through its 5 C and 3 Br, Gd shares faces with 3 Gd, and edges with 8 Gd.", "The strongest bonds, judged by their lengths, form layers, and the shortest contact between those is Br–Br at 3.86 Å.", "The formation energy is relative to ferromagnetic hcp Gd, graphite and solid Br₂.", "It has no gap, as the valence and conduction bands overlap, by at least 0.40 eV.", "r²SCAN+rVV10 can choose the wrong magnetic order in a metal."]}, "run_times": {"relaxation_and_ground_state": ["The learned potential PET-OMat, first guess at the structure, which DFT may not use (6 atoms): 10 s on 4 vCPUs (AMD EPYC).", "r²SCAN+rVV10 single point, 2 runs (6 atoms, spin-polarised): 11 s (60 k-points) and 13 s (72 k-points) on 4 vCPUs (AMD EPYC).", "r²SCAN+rVV10 single point, 14 runs (spin-polarised, light settings): from 8 s (12 atoms, 160 k-points) to 23 s (12 atoms, 180 k-points) on 16 vCPUs (AMD EPYC), summing to 2.6 min.", "r²SCAN+rVV10 relaxation, 9 runs (spin-polarised): from 11 s (6 atoms, 120 k-points, 5 steps) to 46 s (6 atoms, 784 k-points, 8 steps) on 16 vCPUs (AMD EPYC), summing to 4.1 min.", "r²SCAN+rVV10 single point with band energies, 3 runs (12 atoms, 392 k-points, spin-polarised): from 18 s (bands at 30 k-points) to 37 s (bands at 252 k-points) on 16 vCPUs (AMD EPYC), summing to 74 s.", "Together these used 2.2 vCPU-hours."]}}